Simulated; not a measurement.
{"formula": "YMgAl", "space_group": "Imma", "property": "optical response and colour of a metal", "method": {"name": "r²SCAN", "program": "dft", "known_error": "In our tests on 21 metals, its reflectance near 633 nm missed the measured one by 4 percentage points in the median, but by 19 to 28 in copper, TiN and AuAl₂, and in an earlier test by 38 in VN."}, "notes": ["The spectrum is that of independent particles, without local fields or spin–orbit coupling. The free electrons' damping isn't calculated, but taken as 0.1 eV. The transitions between bands are smeared by 0.1 eV, and their lifetimes, which would smooth peaks and dips, are left out.", "A reflectance is a flat surface's at normal incidence, and the colour is that of its mirror reflection in daylight. They and ε are means over polarisations. The film is free-standing and has that mean ε, and the sunlight is AM1.5G. The sphere is far smaller than the wavelength, and a value for a range is a mean over photon energy. The dip is the lowest clear local minimum from 390 to 750 nm, and its place is only rough.", "The lowest plasmon is taken as the first energy at which ε₁ rises through zero with an ε₂ under 2, or under 5 if that zero is sharp. The strongest peak of energy loss can lie far higher. Over 8 eV ε₁ often grazes zero, so the plasmon can be many eV wide, and another zero could have counted. Its energy hasn't been tested against measurement."], "structure": {"cell": {"a": 5.697, "b": 5.861, "c": 8.155}, "sites": [["Y", "4e", 0, 0.25, 0.6307], ["Mg", "4c", 0.25, 0.25, 0.25], ["Al", "4a", 0, 0, 0]], "relaxed_in": "r²SCAN", "starting_structure": "a calculated one from the Alexandria database"}, "values": {"unscreened_plasma_energy_of_free_electrons_eV": 4.06, "least_unscreened_plasma_energy_over_polarisations_eV": 3.76, "polarisation_of_plasmon_and_onset": "along b", "lowest_plasmon_eV": 12.83, "interband_onset_eV": null, "reflectance_percent": {"450 nm": 52, "550 nm": 56, "633 nm": 58, "650 nm": 58}, "permittivity_at_633_nm": {"ε1": -3.3, "ε2": 21}, "dip_in_reflectance": {"wavelength_nm": 430, "reflectance_percent": 50}, "interband_ε2": {"0.5 eV": 70, "0.75 eV": 39, "1 eV": 26, "1.25 eV": 21, "1.5 eV": 23, "2 eV": 20, "3 eV": 13, "5 eV": 5.8}, "plasmonic_quality_−ε1/ε2_at_633_nm": 0.16, "colour_CIELAB": {"L*": 80, "a*": -1, "b*": 4, "C*": 4}, "sunlight_absorbed_by_an_opaque_piece_percent": 40, "daylight_through_a_10_nm_film_percent": 24, "width_of_hyperbolic_range_eV": 0.0, "absorption_of_a_small_sphere_in_water_um2_per_um3": {"400 to 700 nm": 17, "700 to 1350 nm": 6.0}, "mean_interband_ε2_from_800_to_2500_nm": 33}, "ground_state": {"method": "r²SCAN", "program": "dft", "energy_above_hull_meV_per_atom": 45, "magnetic_order": "none"}, "notes_on_the_results": {"notes": ["The free electrons' plasma energy is 4.06 eV (3.8 along a, 4.6 along b and 3.8 along c). The plasmon is given for light polarised along b, where the crystal conducts best. With the transitions between bands, the lowest plasmon lies at 12.83 eV, where that polarisation's ε₁ rises through zero and ε₂, with the free electrons' part, is 0.16.", "For light polarised along b, the ε₂ of the transitions between bands is already over 1 at 0.3 eV, the lowest energy that is looked at, so no onset is given. A clear window, in which it stays under 1 just above the plasmon, is looked for only where the plasmon lies under 5 eV.", "At 633 nm, depending on the polarisation, it reflects 61% along a, 58% along b and 55% along c, a contrast of 6 points.", "The absorption of a small sphere of it in water has no strong, clear peak between 0.5 and 5 eV, but rises to 87 μm² per μm³ by 5 eV. The sphere's plasmon needs ε₁ near −3.5 and a small ε₂.", "From 1.61 eV to 1.93 eV, ε₁ is negative for one polarisation and positive for another, and that is the widest of several such stretches. But to count as hyperbolic it has to be larger in size than ε₂ in both, and no such range is 0.05 eV wide. Within that stretch it comes nearest at 1.76 eV, where ε is −4.8 + 27i along a, −0.76 + 22i along b and 1.3 + 20i along c.", "The remaining notes are on the crystal's structure and ground state.", "The crystal lies 45 meV per atom above another structure of this formula, one from the Materials Project in space group P-62m."]}, "run_times": {"this_property": ["r²SCAN single point with independent-particle optics (6 atoms, 432 k-points, 75 bands, k·p interpolation between the k-points): 83 s on 4 vCPUs (Intel Xeon)."]}}